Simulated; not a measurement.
{"formula": "TlPaS3", "space_group": "R-3", "property": "effective masses", "method": {"name": "r²SCAN+rVV10 without spin–orbit coupling or phonons, as the bare bands' conductivity masses, averaged over each edge's carriers at 300 K", "program": "The DFT code and BoltzTraP2 26.3.1"}, "notes": ["A carrier's mass is the harmonic mean over directions.", "The distance to the next band is the least at one k-point, among the states within 0.1 eV of the edge.", "A density-of-states mass gives the effective density of states at 300 K, and can lie under the conductivity mass where a band isn't parabolic.", "In reality an actinide's 5f bands are much changed by spin–orbit coupling and by correlation, which are left out, so the figures for any edge that is made of them are only a rough guide.", "Coordinates of k are in the reciprocal axes of the conventional cell.", "The remaining notes are on the crystal's structure and ground state.", "Few compounds of Pa have been made, so a missing competing phase is likelier than usual.", "Without spin–orbit coupling, a narrow gap in r²SCAN+rVV10 of a compound of Sb, Te, Hg or Tl can be too wide as well as too narrow.", "With spin–orbit coupling a gap in r²SCAN+rVV10 is usually too narrow, so it needn't be nearer the real one than the gap without."], "caution": "Some of these results are doubtful; see the notes after them.", "values": {"electron_mass_mₑ": 7.9, "electron_masses_by_direction_mₑ": {"in the ab plane": 8.2, "along c": 7.3}, "electron_density_of_states_mass_mₑ": 5.4, "effective_density_of_conduction_states_at_300_K_per_cm3": 3.1e+20, "conduction_bottom_at": "zone-boundary point k = (0, 0, 1.5)", "distance_to_the_next_conduction_band_eV": 0.03, "hole_mass_mₑ": 0.84, "hole_masses_by_direction_mₑ": {"in the ab plane": 0.71, "along c": 1.3}, "hole_density_of_states_mass_mₑ": 0.84, "effective_density_of_valence_states_at_300_K_per_cm3": 1.9e+19, "valence_top_at": "zone-boundary point k = (0, 0, 1.5)", "distance_to_the_next_valence_band_eV": 0.68}, "structure": {"cell": {"a": 7.067, "c": 20.502}, "sites": [["Tl", "6c", 0, 0, 0.1357], ["Pa", "6c", 0, 0, 0.3367], ["S", "18f", 0.0064, 0.3999, 0.9262]], "relaxed_in": "r²SCAN+rVV10", "starting_structure": "a calculated one from the Open Quantum Materials Database"}, "ground_state": {"method": "r²SCAN+rVV10", "program": "dft", "energy_above_hull_meV_per_atom": 0, "magnetic_order": "none"}, "notes_on_the_results": {"notes": ["HSE06 puts the conduction bottom at Γ, so the electrons' masses may differ from these."], "on_the_method": {"known_error": "We have no test on bands as narrow as its electrons', whose masses depend strongly on the functional, and whose real carriers often hop as small polarons."}}, "run_times": {"this_property": ["r²SCAN+rVV10 single point with band energies (10 atoms, 50 k-points, bands at 36 k-points): 18 s on 4 vCPUs (Intel Xeon).", "r²SCAN+rVV10 single point with band energies, 4 runs (10 atoms, 50 k-points): from 9 s (bands at 121 k-points) to 29 s (bands at 320 k-points) on 16 vCPUs (Intel Xeon), summing to 73 s.", "BoltzTraP2, band interpolation and Boltzmann transport (10 atoms, 10 bands, 269 irreducible k-points): 4 s on 4 vCPUs (AMD EPYC).", "Together these used 21 vCPU-minutes."]}}